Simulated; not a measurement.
{"formula": "NaReO4", "space_group": "I4_1/a", "property": "band gap", "method": {"name": "HSE06, without phonons or spin–orbit coupling, but for the values that name the coupling", "program": "dft"}, "notes": ["The change that spin–orbit coupling makes to the gap is from HSE06 made self-consistent with it."], "structure": {"origin_choice": 2, "cell": {"a": 5.345, "c": 11.575}, "sites": [["Na", "4a", 0, 0.25, 0.125], ["Re", "4b", 0, 0.25, 0.625], ["O", "16f", 0.1351, 0.0188, 0.7094]], "relaxed_in": "r²SCAN", "starting_structure": "a calculated one from the Materials Project"}, "values": {"band_gap_eV": 5.14, "gap_type": "direct", "valence_top_at": "Γ", "conduction_bottom_at": "Γ", "least_direct_gap_eV": 5.14, "band_gap_with_spin_orbit_eV": 5.09, "least_direct_gap_with_spin_orbit_eV": 5.09}, "ground_state": {"method": "r²SCAN", "program": "dft", "energy_above_hull_meV_per_atom": 0, "band_gap_eV": 4.07, "band_gap_with_spin_orbit_eV": 4.01, "magnetic_order": "none"}, "notes_on_the_results": {"on_the_method": {"known_error": "In our tests on 35 oxides of early transition metals to which it gave over 4 eV, HSE06's gap was always wider than the measured one, mostly an edge of absorption, by 1.0 eV on average."}}, "run_times": {"this_property": ["HSE06 single point with band energies (12 atoms, 32 k-points, bands at 2 k-points): 18 s on 16 vCPUs (Intel Xeon).", "HSE06 single point (12 atoms, 3×3×3 k-mesh): 6 s on 16 vCPUs (Intel Xeon).", "HSE06+SOC single point (12 atoms, 3×3×3 k-mesh): 22 s on 16 vCPUs (AMD EPYC).", "Together these used 12 vCPU-minutes."]}}